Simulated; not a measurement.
{"film": "amorphous InGaZnO₄ (cooled at 3 K/ps)", "defect": "an oxygen vacancy", "method": "Plane-wave PAW DFT in VASP 6.6.1, with the potentials In_d, Ga_d_GW, Zn, O and H, at 450 eV, in a periodic amorphous cell of about 72 metal atoms, made self-consistent at the one k-point (¼, ¼, ¼). Each run begins with a rough one in PBEsol, which in a charged cell gives a BRMIX warning, as it starts from neutral atoms. Every run is a single point at a structure that r²SCAN relaxed in our DFT code, in a cell that a learned potential had quenched. A defect's structure is a minimum from a search about one site. It needn't be the lowest there, nor its charge the stable one. The cell has one defect for about 100 O, and a uniform background cancels any charge. Its O are matched to the perfect film's by the least movement, which also names any vacant site, and a distance from the defect is from the nearest of that site and its H. r²SCAN and LAK are meta-GGAs, and HSE06 is a screened hybrid. A shift is a core electron's binding energy, as XPS sees it, less its element's mean in the perfect cell. An initial-state shift has no hole, and is that of the depth of r²SCAN's 1s level, for the metals too. A shift with the hole comes from the cost in total energy of taking an electron from one atom's O 1s, In 3d, Ga 2p or Zn 2p shell and out of the cell, while the valence electrons relax, without spin, and the atoms and the other core electrons are held. That cost less the 1s level's depth is set against its mean over eight O, or two atoms of that metal, drawn at random from the perfect cell, and the difference is added to the initial-state shift. A defect's cell is aligned with the perfect one on the levels of the half of the atoms that lie furthest from the defect. The atoms described are any hydroxyl's O, the nearest metal to any H on metal and, where electrons are trapped, the nearby metal or pair of metals whose spheres gain most s electrons in r²SCAN. Beside an H, those must also match the metals that hold the electrons in our DFT code. If that leaves no O or no metal, the most changed one is added, which is that within 4 Å whose 1s level the defect moves most, up or down. In, Ga and Zn count as bonded to O within 2.65, 2.35 and 2.5 Å, and to H within 2.45, 2.2 and 2.25, and H to O within 1.3.", "film's_making": "The film is modelled by 8 cubic, periodic and stoichiometric cells of 168 atoms, with no surface and no hydrogen of their own. A learned potential cooled each from a melt, at 3 K/ps from 1,900 to 700 K, at no pressure. r²SCAN relaxed the cells to zero pressure, though a cube keeps a shear stress of about 1 GPa, and aged them: it put a vacancy (neutral, and +2) or a proton at each O, or a hydride beside each metal atom, relaxed, undid that and relaxed again, and kept any form that was over 0.04 eV lower with no O–O or metal–metal bond. A wider search can still find lower ones. A sputtered or ALD film isn't made so, and its structure may differ.", "known_errors": "An initial-state shift can have the wrong sign beside a defect: in our first 450 or so defects, r²SCAN's hole added 0.4 to 1.0 eV at a hydroxyl, and took 0.3 to 1.0 eV from a metal with trapped electrons, 0.2 ± 0.1 from a hydride's metal and 0.1 ± 0.2 from an O beside a vacancy. Beside a charged defect that was alone, with no free carriers, the shifts would be roughly 0.2 eV higher for each positive charge and lower for each negative one, which can be 100% of them, and that isn't added. The few drawn atoms leave the zero of the shifts with a hole unsure by about 0.04 eV, or 8% of a shift of 0.5 eV. In five defects' cells, a cutoff of 600 eV or four k-points moved r²SCAN's shifts by at most 0.01 eV, or 2% of their mean size. Between gases, such shifts were within about 5% of those of PySCF with all electrons, though each metal had only two or three gases. No larger cell was tried, and no second code has repeated a film.", "lab_check": "Against hydroxyls' measured O 1s shifts in eight crystalline hydroxides and oxyhydroxides, r²SCAN's were 14% (0.16 eV) off on average, mostly too small, which passes our bar of 25%. LAK's and HSE06's were 12% off. In amorphous InGaZnO₄, ZnGa₂O₄ and ZnAl₂O₄, seven separations of O 1s from a metal's line, less the same in that metal's own oxide, were 92% (0.23 eV) off in r²SCAN, which misses that bar, though the sources themselves scatter by 0.1 to 0.3 eV. The shifts of metal–metal bonds in GaSe and InSe had the right sign and were 33% too small, but are too few for a test. No shift at a vacancy or a hydride was checked.", "series": "XPS shifts: oxygen vacancies in amorphous InGaZnO₄ (cooled at 3 K/ps)", "cell": {"name": "cell 2, site 92", "atoms_with_no_defect": "In24 Ga24 Zn24 O96", "side_Å": 12.95, "film's_density_g/cm³": 5.88}, "charge": "+2", "metals_about_the_vacant_site_in_the_perfect_film": "In2Zn", "atoms_within_4_Å_of_the_defect_or_described_below,_by_their_numbers_in_this_cell,_xyz_in_Å": "the vacant site: 0.00 0.00 0.00; In 0: -1.15 -0.43 1.80; O 147: 0.98 0.94 -2.01; O 83: 0.14 1.43 2.04; Zn 56: -0.32 2.43 0.46; O 142: -2.19 -1.58 0.39; Ga 25: 2.36 1.49 -0.94; O 87: -2.66 0.94 1.18; O 107: 3.08 0.19 0.27; O 115: 0.40 -1.08 3.01; O 139: -1.75 2.73 -0.75; O 72: 1.55 2.97 -0.06; In 23: 0.89 -0.93 -3.11; O 86: 2.14 -1.88 -1.84; Zn 48: 1.52 0.51 3.07; Ga 45: 3.04 -1.65 -0.28; Ga 44: -3.50 -0.25 -0.02; O 96: -1.01 -1.59 -3.35; O 109: 2.56 -2.71 1.11; O 155: -0.49 -3.88 -0.10; O 85: -3.44 -0.32 -1.83", "atoms": [{"line": "O 1s of atom 83", "is": "the most changed O within 4 Å", "neighbours_(and_how_many_O_each_metal_has)": "Zn at 1.92 Å (4 O), Zn at 1.96 Å (4 O), In at 2.27 Å (5 O), In at 2.27 Å (6 O)", "from_the_defect_Å": 2.49, "in_the_perfect_film": "Zn at 1.91 Å (4 O), Zn at 1.97 Å (4 O), In at 2.08 Å (5 O), In at 2.56 Å (6 O)", "moved_from_there_Å": 0.26, "initial-state_shift_in_r²SCAN_eV": 0.57, "of_which_the_change_from_the_perfect_film_eV": 0.88, "shift_with_the_hole_eV": {"r²SCAN": 0.37, "LAK": 0.38, "HSE06": 0.38}}, {"line": "Zn 2p of atom 56", "is": "the most changed metal within 4 Å", "neighbours": "O at 1.90, 1.92, 2.02 and 2.41 Å; nearest metal In at 3.01 Å", "from_the_defect_Å": 2.5, "in_the_perfect_film": "O at 1.95, 1.97, 1.99 and 2.07 Å; nearest metal Ga at 2.98 Å", "moved_from_there_Å": 0.52, "initial-state_shift_in_r²SCAN_eV": 0.87, "of_which_the_change_from_the_perfect_film_eV": 0.96, "shift_with_the_hole_eV": {"r²SCAN": 0.73, "LAK": 0.79, "HSE06": 0.74}}], "other_atoms_within_4_Å": {"columns": "the atom (and its neighbours), its distance from the defect in Å, its initial-state shift in r²SCAN, and the change in that from the perfect film, in eV", "rows": ["In 0 (5 O, was 6 O) 2.17 0.85 0.75", "O 147 (In2Ga) 2.43 0.26 0.38", "O 142 (InGa2) 2.73 0.40 0.48", "Ga 25 (4 O) 2.94 0.39 0.17", "O 87 (In3Ga) 3.06 0.53 0.28", "O 107 (Ga3) 3.09 1.18 0.19", "O 115 (In2Zn2) 3.23 0.72 0.38", "O 139 (In3Zn) 3.33 -0.09 0.25", "O 72 (GaZn3) 3.35 0.98 0.27", "In 23 (5 O, was 4 O) 3.37 0.42 0.48", "O 86 (In2Ga) 3.39 0.01 0.21", "Zn 48 (4 O) 3.46 0.70 0.35", "Ga 45 (4 O) 3.46 0.17 0.16", "Ga 44 (4 O) 3.51 0.06 0.21", "O 96 (In2Zn) 3.84 -0.23 -0.09", "O 109 (GaZn3) 3.89 0.33 0.03", "O 155 (InGaZn) 3.91 -0.17 -0.07", "O 85 (InGaZn) 3.91 -0.18 0.15"]}, "initial-state_shifts_in_r²SCAN_of_the_cell's_95_O": {"mean_change_from_the_perfect_film_of_the_13_within_4_Å_eV": 0.26, "greatest_eV": {"here": 1.18, "at_the_same_sites_in_the_perfect_film": 0.99}, "number_over_+0.8_eV": {"here": 4, "at_the_same_sites_in_the_perfect_film": 5}}, "rough_addition_to_the_shifts_beside_the_defect_if_it_were_alone,_with_no_background_or_free_carriers,_as_a_point_charge_in_the_film's_calculated_static_permittivity_eV": 0.41, "mean_seconds_for_one_hole_on_16_vCPUs,_with_the_last_two_starting_from_r²SCAN's_orbitals": {"the start in PBEsol": 160, "r²SCAN": 276, "LAK": 375, "HSE06": 2106}, "run_times": ["r²SCAN ground state, with core levels and field gradients, in VASP, 2 runs (167 to 168 atoms): 451 to 777 s each on 16 vCPUs (AMD EPYC, Intel Xeon).", "single points with a core hole in r²SCAN, then LAK, then HSE06, in VASP, 2 runs (167 atoms): 2,790 to 3,046 s each on 16 vCPUs (AMD EPYC, Intel Xeon).", "LAK ground state, with core levels and field gradients, in VASP (167 atoms): 715 s on 16 vCPUs (Intel Xeon).", "HSE06 ground state, with core levels and field gradients, in VASP (167 atoms): 3,025 s on 16 vCPUs (AMD EPYC)."]}